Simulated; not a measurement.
{"formula": "SiC", "crystal": "4H-SiC", "space_group": "P6_3mc", "property": "how much a point defect lowers the lattice thermal conductivity", "of": {"defect": "W on Si's site", "site": "2a (0, 0, 0)", "charge": 1, "unpaired_electrons": 1, "guest's_distance_from_that_site_in_r²SCAN_Å": 0.07, "masses_amu": {"W": 183.8, "Si": 28.1}, "1e20_per_cm3_as_percent_of_the_atoms": 0.1}, "series": ["Defects on Si's site in 4H-SiC, at a charge of +1, as scatterers of heat", "W on Si's site in 4H-SiC, at each charge, as a scatterer of heat", "W on Si's site in different crystals, at a charge of +1, as a scatterer of heat"], "method": {"programs": "VASP 6.6.1 for the forces, phono3py 4.13 for three-phonon scattering and the Boltzmann equation, FourPhonon 1.3 for four-phonon scattering, and our own scripts for the sum over the three lowest branches, isotope scattering (by Tamura's formula), relaxations, force constants and T-matrix", "steps": ["The defect's spin and starting structure were taken from a separate search of ours in VASP, among several structures. By that search's energies in r²SCAN, set against HSE06's band edges, this is its stable charge for Fermi levels from 1.2 to 1.79 eV above the valence-band top, in a gap of 3.14 eV.", "It was relaxed in r²SCAN in supercells of 72 and 256 sites, and from r²SCAN's structure in HSE06 and in PBEsol in 72, each at that method's own lattice constants, in a uniform background charge, with its spin held. Since one k-point can distort a defect in the small supercell, r²SCAN relaxed it there with 3 symmetric ones, and the force that one alone then leaves was taken out of the other two methods' relaxations. Its distances and stretching constants are given for the large supercell in r²SCAN, and for the small one in the other two. ", "In each of those, force constants were calculated for the guest and its first neighbours, and for any far-moved or spin-bearing atoms and their neighbours, by moves of ±0.02 Å, with symmetry used for equivalent atoms. In r²SCAN's small supercell that was done for the nearest 18 atoms, out to about the second neighbours, and every method takes the outer ones' part from there. HSE06 and PBEsol take the change from the small supercell to the large one from r²SCAN. Further out, to about 8 Å, the change in the force constants comes from the defect's strain and the pure crystal's third-order constants.", "Each phonon's rate of scattering is the T-matrix's, which holds to all orders for one defect in an endless crystal (after Mingo and others, 2010). It's averaged over the defect's orientations, multiplied by the concentration, and added to the phonon's other rates. A rate that is given for a frequency is a weighted mean over the phonons within about 12% of it, each scaled to it as the fourth power (or within about 20% and as the square, for the pure crystal's). So near a sharp resonance it can be far from the rate at that very frequency. Mass and bonds interfere, so their separate parts don't add up to the whole. A resonance here is a frequency at which one scattering channel's phase shift rises through an odd multiple of π/2, where that channel scatters as strongly as it can. It may be sharp or very broad, and is counted only if the shift goes on by at least 0.1π before it falls back. The shifts are found with the crystal's spectrum smoothed over about 0.2% of its highest frequency, so a resonance that needs a sharper feature of that spectrum, such as a flat band's edge, isn't counted. In 200 tests on coarser grids of frequencies and wavevectors, 96% gave the same result within 3%. In the others the lowest resonance moved by up to 60%, or was found on only one grid.", "The pure crystal was relaxed in each method, at 0 K and with no thermal expansion. HSE06's was relaxed in r²SCAN with the hybrid's change in the forces and stress added, as found in a supercell of 72 atoms.", "Its harmonic force constants come from moving each atom by ±0.02 Å, in r²SCAN in a supercell of 256 atoms. HSE06's and PBEsol's are those, plus the method's own difference from r²SCAN in 72 atoms. Each supercell has one k-point, away from Γ, and a cutoff of 420 eV. The dipoles' long-range part has VASP's Born charges in PBEsol, and the electronic permittivity in r²SCAN from our DFT code. It's multiplied by 1.02 in HSE06 and 0.92 in PBEsol, as fitted to their distant force constants.", "Its third- and fourth-order constants were fitted to the forces in small, randomly shaken supercells, in r²SCAN and in PBEsol. HSE06 has no fit of its own. It takes r²SCAN's, with the third order multiplied by 1.03, the ratio of the two methods' cubic forces in one shaken supercell.", "The conductivity is the lattice's alone, with three-phonon, four-phonon and natural isotope scattering, and is a mean over directions unless one is named. Relaxation times were summed over a mesh of 3,703 wavevectors, except in the three lowest branches, which our own script summed over 6,000 distinct ones that crowd towards Γ. There the three- and four-phonon rates are interpolated, with the three-phonon ones near Γ calculated on meshes two and four times as fine. For longer waves than were calculated, both are taken to fall as the square of the frequency. What the full solution of the Boltzmann equation adds to the relaxation times' result was taken from a mesh of 1,125 wavevectors, and the tunnelling between branches was added."], "known_error": "This method missed our pass mark against measurements at 300 K. For 11 impurities that give few free carriers, r²SCAN's added thermal resistivity is typically off by a factor of 1.6, either way, where the mark was 1.5. The worst three are off by 2.5 to 3, and the conductivity itself typically by 22%. Of 21 pairs of their samples that differ clearly, 15 are in the right order. A twelfth impurity gave no result. It's much worse for dopants that give free carriers. For five in Si, 3C-SiC and GaN, the measured added resistivity is typically four times r²SCAN's, and can be far more, probably because the carriers' own scattering is left out. So these values aren't those of a crystal with that many free carriers. The change in the force constants is cut off beyond the nearest atoms, in every method alike. Against r²SCAN's own forces for a frozen sound wave, on ten dopants, that put the bonds' part of the scattering off by about 10% in the middle of the acoustic band, and by a typical factor of 1.5 (2.7 at worst) at the lowest frequencies tested, either way. Against published calculations of 12 defects, r²SCAN's added resistivity is within 40% for nine. For three shallow dopants it's about two to four times smaller than theirs, which we haven't explained."}, "results": {"r²SCAN": {"mean_conductivity_at_300_K_without_free_carriers_W_per_m_K": {"pure": 412, "1e17 per cm³": 406, "1e18 per cm³": 368, "1e19 per cm³": 260, "1e20 per cm³": 110, "1e21 per cm³": 29.5}, "defects_per_cm3_that_lower_it_by": {"a tenth": 9e+17, "half": 2.3e+19}, "with_1e20_defects_per_cm3": {"fall_at_300_K_percent": 73, "added_thermal_resistivity_at_300_K_m_K_per_kW": 6.6, "conductivity_at_300_K_with_part_of_the_scattering_W_per_m_K": {"the change of mass alone": 131, "the change of the bonds alone": 221}, "other_conductivities_W_per_m_K": {"across c, at 300 K": {"pure": 438, "with_defects": 114}, "along c, at 300 K": {"pure": 360, "with_defects": 103}, "at 200 K": {"pure": 898, "with_defects": 149}, "at 400 K": {"pure": 260, "with_defects": 91.0}, "at 600 K": {"pure": 150, "with_defects": 68.8}, "with boundaries that limit free paths to 20 nm, at 300 K": {"pure": 32.1, "with_defects": 24.2}, "with boundaries that limit free paths to 100 nm, at 300 K": {"pure": 93.8, "with_defects": 47.4}, "with boundaries that limit free paths to 1000 nm, at 300 K": {"pure": 233, "with_defects": 68.3}}, "below_which_half_of_the_heat_is_carried_by_relaxation_times_at_300_K": {"frequency_THz": {"pure": 5.1}, "free_path_nm": {"pure": 700}}, "mean_scattering_rates_of_phonons_at_300_K_per_ns": {"2 THz": {"by_the_defects": 5.7, "by_their_mass_alone": 3.5, "by_their_bonds_alone": 0.33, "in_the_pure_crystal": 1.9}, "3 THz": {"by_the_defects": 430, "by_their_mass_alone": 40, "by_their_bonds_alone": 1.8, "in_the_pure_crystal": 6.6}, "4 THz": {"by_the_defects": 410, "by_their_mass_alone": 600, "by_their_bonds_alone": 6.5, "in_the_pure_crystal": 6.6}, "6 THz": {"by_the_defects": 120, "by_their_mass_alone": 140, "by_their_bonds_alone": 85, "in_the_pure_crystal": 22}, "8 THz": {"by_the_defects": 110, "by_their_mass_alone": 62, "by_their_bonds_alone": 120, "in_the_pure_crystal": 30}, "12 THz": {"by_the_defects": 91, "by_their_mass_alone": 67, "by_their_bonds_alone": 54, "in_the_pure_crystal": 100}}}, "lowest_resonance": {"frequency_THz": 3.1}, "the_guest's_neighbours": [{"to": "3 C", "distance_Å": 1.99, "stretching_constant_eV_per_Å2": 16.5}, {"to": "1 C", "distance_Å": 2.01, "stretching_constant_eV_per_Å2": 14.7}], "Si's_neighbours_in_the_pure_crystal": [{"to": "4 C", "distance_Å": 1.88, "stretching_constant_eV_per_Å2": 10.2}], "principal_stiffnesses_against_moving_that_atom_alone_eV_per_Å2": {"W": [23.8, 28.7, 39.7], "Si in the pure crystal": [25.7, 26.7, 26.7]}}, "HSE06": {"no_result": "In HSE06 an atom moved 0.03 Å from its place in r²SCAN. "}, "PBEsol": {"no_result": "In r²SCAN, its distortion in the large supercell is much like that in the small one, but turned or mirrored. So the force constants that PBEsol takes from r²SCAN don't fit its own, and no values are given."}}, "agreement": "Fewer than two methods gave a result, so there's nothing to compare.", "structure": {"host": {"cell_in_Å": {"r²SCAN": {"a": 3.076, "c": 10.071}, "HSE06": {"a": 3.069, "c": 10.048}, "PBEsol": {"a": 3.079, "c": 10.08}}, "sites_in_r²SCAN": [["Si", "2a", 0.0, 0.0, 0.0], ["Si", "2b", 0.3333, 0.6667, 0.25], ["C", "2a", 0.0, 0.0, 0.1874], ["C", "2b", 0.3333, 0.6667, 0.4381]], "starting_structure": "a calculated one from the Alexandria database"}, "the_guest's_place_in_r²SCAN_as_fractions_of_the_cell": [0.006, 0.004, 0.993], "nearby_atoms_in_r²SCAN_in_Å_from_the_guest_with_x_along_a_and_y_in_the_plane_of_a_and_b": [["W", 0.0, 0.0, 0.0], ["C", 1.65, 0.94, -0.57], ["C", -1.67, 0.91, -0.6], ["C", -0.04, -1.9, -0.61], ["C", 0.01, 0.01, 2.01], ["C", -0.01, -0.01, -3.05], ["Si", 1.55, 0.89, -2.48], ["Si", -1.59, 0.89, -2.49], ["Si", -0.02, -1.83, -2.5], ["Si", -1.57, 2.69, 0.08], ["Si", 1.55, -2.71, 0.08], ["Si", 3.12, -0.03, 0.08], ["Si", 1.54, 2.71, 0.08], ["Si", -1.59, -2.71, 0.08], ["Si", -3.14, -0.03, 0.08], ["Si", 1.56, -0.91, 2.61], ["Si", -1.56, -0.91, 2.6], ["Si", -0.01, 1.8, 2.61]]}, "notes": {"on all the methods": ["These values are for this defect alone, spread at random, with no clusters or precipitates. The higher concentrations may be far more than the crystal can dissolve.", "A charged defect comes with free carriers or with other defects that balance its charge, and their own scattering is left out, as is any heat that carriers conduct. For a shallow dopant, the free carriers can scatter more than the dopant does.", "The charge's pull on the ions is included only within the supercell. In 16 tests in r²SCAN, carrying it on to 11 Å by Coulomb's law typically raised the added resistivity by about 10% (from −4 to +21%), so it's probably a little low here, unless other charges screen that pull. The rates at the lowest frequencies typically rose by half, and at most nearly threefold, while some others fell. In 56 more tests it moved the lowest resonance by over 10% in about a tenth, and at most by a factor of two.", "Scattering by the defect's spin, or by its hopping between equivalent distortions, is left out.", "In r²SCAN the defect has less symmetry in the small supercell than in the large one. So where HSE06 and PBEsol split neighbours or stiffnesses that are alike in r²SCAN, that's probably their small supercell's doing.", "Spin–orbit coupling is left out.", "In r²SCAN, the added resistivity at 1e20 per cm³ changes by 4.8% without the finest mesh of wavevectors, by relaxation times, and by 3.3% if the second neighbours' own force constants come from the strain alone.", "The pure crystal's own force constants and scattering rates were calculated once beforehand, in 392 core-hours, which the runs below leave out.", "VASP prints its BRMIX warning once in a charged cell's first, rough run, since that starts from neutral atoms' density. That one is harmless."]}, "run_times": ["r²SCAN relaxation in VASP, 4 runs (72 to 256 atoms): 922 to 3,333 s each on 32 vCPUs (AMD EPYC).", "r²SCAN relaxation in VASP (72 atoms): 98 s on 16 vCPUs (Intel Xeon).", "r²SCAN force constants in VASP, 4 runs (72 atoms): 1,548 to 3,331 s each on 16 vCPUs (AMD EPYC).", "the change in the force constants, and the supercell's stability, 5 runs: 1 to 3 s each on 4 vCPUs (AMD EPYC, Intel Xeon).", "r²SCAN force constants in VASP, 4 runs (256 atoms): 3,052 to 4,773 s each on 32 vCPUs (AMD EPYC, Intel Xeon).", "the T-matrix, and the Boltzmann equation in phono3py, 3 runs: 250 to 332 s each on 16 vCPUs (AMD EPYC, Intel Xeon).", "the scattering's phase shifts, for any resonances, 3 runs: 74 to 95 s each on 16 vCPUs (Intel Xeon).", "HSE06 relaxation in VASP, 3 runs (72 atoms): 787 to 2,379 s each on 16 vCPUs (AMD EPYC).", "HSE06 single point, with the orbitals' phases, in VASP (72 atoms): 598 s on 16 vCPUs (AMD EPYC).", "HSE06 force constants in VASP, 3 runs (72 atoms): 2,525 to 4,946 s each on 16 vCPUs (AMD EPYC).", "PBEsol relaxation in VASP (72 atoms): 180 s on 16 vCPUs (Intel Xeon).", "PBEsol force constants in VASP, 2 runs (72 atoms): 309 to 968 s each on 16 vCPUs (AMD EPYC, Intel Xeon)."]}